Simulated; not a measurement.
{"formula": "Y2ScPt3Si4", "space_group": "P-4m2", "property": "plasma frequency and Fermi velocity", "method": {"name": "r²SCAN", "program": "The DFT code and BoltzTraP2 26.3.1", "known_error": "In our tests on 28 metals, its plasma frequencies missed the measured ones by 13% in the median and were mostly too high, most of all in the magnets Fe and FeSn, at 1.7 and 2.6 times the measured."}, "notes": ["BoltzTraP2 interpolated the bands from 720 irreducible k-points. The sums over the Fermi surface are at 300 K, without spin–orbit coupling. The plasma frequency is Drude's, unscreened. All electrons are taken to have one mean free path λ, which isn't calculated. Correlations that make electrons heavier are left out."], "values": {"plasma_frequency_eV": 3.76, "rms_fermi_velocity_1e5_m_per_s": 5.41, "resistivity_times_mean_free_path_1e-16_ohm_m2": 19.7, "lowest_plasma_frequency_eV": 1.97, "highest_plasma_frequency_eV": 4.39, "resistivity_times_mean_free_path_along_best_axis_1e-16_ohm_m2": 14.8, "resistivity_times_mean_free_path_along_worst_axis_1e-16_ohm_m2": 60.7}, "structure": {"cell": {"a": 4.116, "c": 10.641}, "sites": [["Y", "2g", 0, 0.5, 0.2603], ["Sc", "1a", 0, 0, 0], ["Pt", "1b", 0.5, 0.5, 0], ["Pt", "2g", 0, 0.5, 0.6188], ["Si", "1c", 0.5, 0.5, 0.5], ["Si", "1d", 0, 0, 0.5], ["Si", "2g", 0, 0.5, 0.8453]], "relaxed_in": "r²SCAN", "starting_structure": "a calculated one from the Alexandria database"}, "ground_state": {"method": "r²SCAN", "program": "dft", "energy_above_hull_meV_per_atom": 89, "magnetic_order": "none"}, "notes_on_the_results": {"notes": ["The plasma frequency is 4.39 eV in the ab plane and 1.97 along c, with a root mean square of 3.76. On their own k-mesh, these sums have 0.33 states per eV and atom at the Fermi level.", "The resistivity times λ is 14.8 × 10⁻¹⁶ Ω m² in the ab plane and 60.7 along c, with a harmonic mean of 19.7."]}, "run_times": {"this_property": ["r²SCAN single point with band energies (10 atoms, 256 k-points, bands at 50 k-points): 37 s on 4 vCPUs (Intel Xeon).", "r²SCAN single point with band energies, 6 runs (10 atoms, 256 k-points): from 16 s (bands at 126 k-points) to 32 s (bands at 720 k-points) on 16 vCPUs (Intel Xeon), summing to 2.1 min.", "BoltzTraP2, band interpolation and Boltzmann transport, 4 runs (10 atoms): from 3 s (5 bands, 50 irreducible k-points) to 4 s (5 bands, 720 irreducible k-points) on 4 vCPUs (AMD EPYC), summing to 13 s.", "Together these used 37 vCPU-minutes."]}}